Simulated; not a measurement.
{"formula": "CaZnF5", "space_group": "C2/c", "property": "relaxed structure and formation energy", "method": {"name": "r²SCAN", "program": "dft", "known_error": "On oxides and halides in our tests, it missed measured formation enthalpies by 0.07 eV per atom and volumes by 1% on average. Its competing phases and elements may have used any of our builds. Put on one zero, their energies agreed within 0.13 meV per atom in nine of ten, but about one magnetic run in fifty ended in another state."}, "notes": ["A learned potential took the relaxation's first steps, and DFT finished it. No distortion of lower symmetry was looked for, except any that an order of spins or orbitals brings, so the crystal may be unstable against one.", "The hull is built from a list of measured and predicted phases of these elements, in the same method. Most of those were relaxed by a learned potential and then loosely by DFT, which in a few left the potential's cell as it was.", "The states at the Fermi level are averaged over about 0.1 eV.", "A label such as F1 counts that element's sites, in the structure's order.", "The formation energy is relative to fcc Ca, hcp Zn and F₂ molecules.", "Our list of phases has no other structure of this formula, so none was compared.", "Without a U, r²SCAN can turn an insulating oxide or halide with moments into a metal.", "r²SCAN can give a metal moments that are too large, or that the real one lacks, and can choose the wrong order."], "caution": "Some of these results are doubtful; see the notes after them.", "values": {"formation_energy_eV_per_atom": -2.87, "energy_above_hull_meV_per_atom": 67, "cohesive_energy_eV_per_atom": 4.01, "band_gap_eV": 0.0, "states_at_fermi_level_per_eV_per_atom": 0.23, "unenhanced_sommerfeld_coefficient_mJ_per_K2_per_mol_of_atoms": 0.55, "density_g_per_cm3": 3.34, "volume_Å3_per_atom": 14.23, "magnetic_order": "ferromagnetic", "kind_of_order_is_decided_in_this_method": false, "net_moment_μB_per_formula_unit": 1.0, "dimensions_of_bonding": 3, "is_polar": false, "nearest_neighbours_Å": {"Zn–F": 1.84, "Ca–F": 2.23}, "neighbours": {"Ca": "7 F at 2.23 to 2.38 Å [distorted CaF₇ pentagonal bipyramid]", "Zn": "6 F (2 at 1.84, 2 at 1.94 and 2 at 2.00 Å) [ZnF₆ octahedron, angles 83 to 97°]", "F1": "2 Zn at 2.00 Å (150° apart) and 1 Ca at 2.36 Å", "F2": "1 Zn at 1.94 Å and 2 Ca at 2.31 and 2.38 Å", "F3": "1 Zn at 1.84 Å and 1 Ca at 2.23 Å"}, "shortest_distances_of_other_pairs_Å": {"Ca–Zn": 3.46, "Zn–Zn": 3.86, "Ca–Ca": 3.91}, "lowest_mixture_of_other_formulas": [{"formula": "CaF2", "space_group": "Fm-3m", "share_of_atoms": 0.429, "formation_energy_eV_per_atom": -4.245, "structure_is_from": "the Materials Project"}, {"formula": "ZnF2", "space_group": "P4_2/mnm", "share_of_atoms": 0.429, "formation_energy_eV_per_atom": -2.591, "structure_is_from": "the Materials Project"}, {"formula": "F2", "space_group": "C2/c", "share_of_atoms": 0.143, "formation_energy_eV_per_atom": -0.048, "structure_is_from": "the Materials Project"}], "energy_above_that_mixture_meV_per_atom": 67}, "structure": {"cell": {"a": 8.982, "b": 6.369, "c": 7.718, "beta": 115.49}, "sites": [["Ca", "4e", 0, 0.4502, 0.25], ["Zn", "4a", 0, 0, 0], ["F", "4e", 0, 0.08, 0.25], ["F", "8f", 0.0077, 0.3019, 0.9714], ["F", "8f", 0.2267, 0.0138, 0.6157]], "relaxed_in": "r²SCAN", "before_relaxation": {"source": "a calculated one from the Alexandria database", "space_group": "C2/c", "cell": {"a": 9.104, "b": 6.496, "c": 7.851, "beta": 115.38}, "sites": [["Ca", "4e", 0, 0.4509, 0.25], ["Zn", "4a", 0, 0, 0], ["F", "4e", 0, 0.0823, 0.25], ["F", "8f", 0.0029, 0.3044, 0.9706], ["F", "8f", 0.2297, 0.0073, 0.6152]]}}, "notes_on_the_results": {"notes": ["Through its 7 F, Ca shares edges with 2 Ca and 2 Zn, and corners with 4 Zn. Through its 6 F, Zn shares edges with 2 Ca, and corners with 4 Ca and 2 Zn (Zn–F–Zn 150°).", "The magnetic order is undecided, since the lowest states are too close to rank with confidence.", "It has no gap, as the valence and conduction bands overlap, by at least 0.38 eV."]}, "run_times": {"relaxation_and_ground_state": ["The learned potential PET-MAD, first guess at the structure, which DFT may not use (14 atoms): 20 s on 4 vCPUs (AMD EPYC).", "r²SCAN single point, 2 runs (14 atoms): 11 s (144 k-points, light settings) and 16 s (48 k-points, spin-polarised) on 4 vCPUs (AMD EPYC).", "r²SCAN single point, 15 runs (spin-polarised): from 7 s (14 atoms, 144 k-points, light settings) to 55 s (28 atoms, 240 k-points) on 16 vCPUs (AMD EPYC), summing to 5.0 min.", "r²SCAN relaxation, 2 runs (spin-polarised, 5 steps): 27 s (28 atoms, 60 k-points) and 48 s (14 atoms, 245 k-points) on 16 vCPUs (AMD EPYC).", "r²SCAN single point with band energies, 3 runs (14 atoms, 480 k-points, spin-polarised): from 22 s (bands at 30 k-points) to 58 s (bands at 320 k-points) on 16 vCPUs (AMD EPYC), summing to 1.9 min.", "Together these used 2.2 vCPU-hours."]}}